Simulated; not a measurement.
{"formula": "CaAl3", "space_group": "P6_3/mmc", "property": "plasma frequency and Fermi velocity", "method": {"name": "r²SCAN", "program": "The DFT code and BoltzTraP2 26.3.1", "known_error": "In our tests on 28 metals, its plasma frequencies missed the measured ones by 13% in the median and were mostly too high, most of all in the magnets Fe and FeSn, at 1.7 and 2.6 times the measured."}, "notes": ["BoltzTraP2 interpolated the bands from 12800 irreducible k-points. The sums over the Fermi surface are at 300 K, without spin–orbit coupling. The plasma frequency is Drude's, unscreened. All electrons are taken to have one mean free path λ, which isn't calculated. Correlations that make electrons heavier are left out."], "structure": {"cell": {"a": 5.607, "c": 17.908}, "sites": [["Ca", "2c", "1/3", "2/3", 0.25], ["Ca", "4f", "1/3", "2/3", 0.0372], ["Al", "2a", 0, 0, 0], ["Al", "2b", 0, 0, 0.25], ["Al", "2d", "1/3", "2/3", 0.75], ["Al", "12k", 0.1687, 0.3374, 0.6272]], "relaxed_in": "r²SCAN", "starting_structure": "a calculated one from the Alexandria database"}, "values": {"plasma_frequency_eV": 4.21, "rms_fermi_velocity_1e5_m_per_s": 5.48, "resistivity_times_mean_free_path_1e-16_ohm_m2": 16.5, "lowest_plasma_frequency_eV": 4.07, "highest_plasma_frequency_eV": 4.48, "resistivity_times_mean_free_path_along_best_axis_1e-16_ohm_m2": 15.7, "resistivity_times_mean_free_path_along_worst_axis_1e-16_ohm_m2": 16.9}, "ground_state": {"method": "r²SCAN", "program": "dft", "energy_above_hull_meV_per_atom": 12, "magnetic_order": "none"}, "notes_on_the_results": {"notes": ["The plasma frequency is 4.07 eV in the ab plane and 4.48 along c, with a root mean square of 4.21. On their own k-mesh, these sums have 0.46 states per eV and atom at the Fermi level.", "The resistivity times λ is 16.9 × 10⁻¹⁶ Ω m² in the ab plane and 15.7 along c, with a harmonic mean of 16.5."]}, "run_times": {"this_property": ["r²SCAN single point with band energies, 13 runs (24 atoms, 147 k-points): from 10 s (bands at 24 k-points) to 2.0 min (bands at 1,122 k-points) on 16 vCPUs, summing to 13 min.", "r²SCAN single point with band energies, 2 runs (24 atoms, 147 k-points): 67 s (bands at 57 k-points) and 2.2 min (bands at 132 k-points) on 4 vCPUs (Intel Xeon).", "r²SCAN single point with band energies, 13 runs (24 atoms, 147 k-points): from 3 s (bands at 280 k-points) to 5 s (bands at 1,280 k-points) on one H100 GPU, summing to 56 s.", "BoltzTraP2, band interpolation and Boltzmann transport, 6 runs (24 atoms, 13 bands): from 5 s (24 irreducible k-points) to 31 s (1,664 irreducible k-points) on 4 vCPUs (AMD EPYC), summing to 62 s.", "BoltzTraP2, band interpolation and Boltzmann transport, 2 runs (24 atoms, 13 bands): 2.9 min (4,488 irreducible k-points) and 20 min (12,800 irreducible k-points) on 32 vCPUs.", "Together these used 16 vCPU-hours and 56 s of an H100."]}}